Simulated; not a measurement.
{"film": "amorphous In–Zn oxide (In:Zn = 5:1)", "defect": "one added H", "method": "Plane-wave PAW DFT in VASP 6.6.1, with the potentials In_d, Ga_d_GW, Zn, O and H, at 450 eV, in a periodic amorphous cell of about 72 metal atoms, made self-consistent at the one k-point (¼, ¼, ¼). Each run begins with a rough one in PBEsol, which in a charged cell gives a BRMIX warning, as it starts from neutral atoms. Every run is a single point at a structure that r²SCAN relaxed in our DFT code, in a cell that a learned potential had quenched. A defect's structure is a minimum from a search about one site. It needn't be the lowest there, nor its charge the stable one. The cell has one defect for about 100 O, and a uniform background cancels any charge. Its O are matched to the perfect film's by the least movement, which also names any vacant site, and a distance from the defect is from the nearest of that site and its H. r²SCAN and LAK are meta-GGAs, and HSE06 is a screened hybrid. A shift is a core electron's binding energy, as XPS sees it, less its element's mean in the perfect cell. An initial-state shift has no hole, and is that of the depth of r²SCAN's 1s level, for the metals too. A shift with the hole comes from the cost in total energy of taking an electron from one atom's O 1s, In 3d, Ga 2p or Zn 2p shell and out of the cell, while the valence electrons relax, without spin, and the atoms and the other core electrons are held. That cost less the 1s level's depth is set against its mean over eight O, or two atoms of that metal, drawn at random from the perfect cell, and the difference is added to the initial-state shift. A defect's cell is aligned with the perfect one on the levels of the half of the atoms that lie furthest from the defect. The atoms described are any hydroxyl's O, the nearest metal to any H on metal and, where electrons are trapped, the nearby metal or pair of metals whose spheres gain most s electrons in r²SCAN. Beside an H, those must also match the metals that hold the electrons in our DFT code. If that leaves no O or no metal, the most changed one is added, which is that within 4 Å whose 1s level the defect moves most, up or down. In, Ga and Zn count as bonded to O within 2.65, 2.35 and 2.5 Å, and to H within 2.45, 2.2 and 2.25, and H to O within 1.3.", "film's_making": "The film is modelled by 7 cubic, periodic and stoichiometric cells of 174 atoms, with no surface and no hydrogen of their own. A learned potential cooled each from a melt, at 30 K/ps from 1,900 to 700 K, at no pressure. Most compositions were cooled more slowly, but those like this one then tend to crystallise. 1 more of this film's cells was dropped for beginning to crystallise. r²SCAN relaxed the cells to zero pressure, though a cube keeps a shear stress of about 1 GPa, and aged them: it put a vacancy (neutral, and +2) or a proton at each O, or a hydride beside each metal atom, relaxed, undid that and relaxed again, and kept any form that was over 0.04 eV lower with no O–O or metal–metal bond. A wider search can still find lower ones. A sputtered or ALD film isn't made so, and its structure may differ.", "known_errors": "An initial-state shift can have the wrong sign beside a defect: in our first 450 or so defects, r²SCAN's hole added 0.4 to 1.0 eV at a hydroxyl, and took 0.3 to 1.0 eV from a metal with trapped electrons, 0.2 ± 0.1 from a hydride's metal and 0.1 ± 0.2 from an O beside a vacancy. Beside a charged defect that was alone, with no free carriers, the shifts would be roughly 0.2 eV higher for each positive charge and lower for each negative one, which can be 100% of them, and that isn't added. The few drawn atoms leave the zero of the shifts with a hole unsure by about 0.04 eV, or 8% of a shift of 0.5 eV. In five defects' cells, a cutoff of 600 eV or four k-points moved r²SCAN's shifts by at most 0.01 eV, or 2% of their mean size. Between gases, such shifts were within about 5% of those of PySCF with all electrons, though each metal had only two or three gases. No larger cell was tried, and no second code has repeated a film.", "lab_check": "Against hydroxyls' measured O 1s shifts in eight crystalline hydroxides and oxyhydroxides, r²SCAN's were 14% (0.16 eV) off on average, mostly too small, which passes our bar of 25%. LAK's and HSE06's were 12% off. In amorphous InGaZnO₄, ZnGa₂O₄ and ZnAl₂O₄, seven separations of O 1s from a metal's line, less the same in that metal's own oxide, were 92% (0.23 eV) off in r²SCAN, which misses that bar, though the sources themselves scatter by 0.1 to 0.3 eV. The shifts of metal–metal bonds in GaSe and InSe had the right sign and were 33% too small, but are too few for a test. No shift at a vacancy or a hydride was checked.", "series": "XPS shifts: added H atoms in amorphous In–Zn oxide (In:Zn = 5:1)", "cell": {"name": "cell 4, site 150", "atoms_with_no_defect": "In60 Zn12 O102", "side_Å": 13.25, "film's_density_g/cm³": 6.63}, "charge": "+1", "hydrogen_is": "a hydroxyl", "atoms_within_4_Å_of_the_defect_or_described_below,_by_their_numbers_in_this_cell,_xyz_in_Å": "H 174: 0.00 0.00 0.00; O 129: 0.50 -0.21 0.82; O 155: 0.20 1.20 -1.28; Zn 65: -1.36 1.81 -0.40; O 150: -0.61 -1.92 -1.21; In 27: 2.14 0.97 -0.30; In 42: 0.93 -2.25 0.18; O 105: -2.08 0.92 1.31; In 23: -1.03 -0.57 2.35; O 80: 2.52 -1.20 -0.79; O 130: -1.08 -2.61 1.55; O 82: -3.08 1.40 -1.33; O 140: 0.63 -0.40 3.56; In 1: -2.23 -2.89 -0.35; O 98: -1.27 3.52 0.48; In 51: -0.25 -1.99 -3.20; In 58: 0.71 2.29 -2.93; O 93: 2.47 2.81 0.72; O 88: 2.74 1.23 -2.35; O 156: 2.40 -2.48 1.75; O 167: -3.65 -1.30 -0.75", "atoms": [{"line": "O 1s of atom 129", "is": "a hydroxyl's O", "neighbours_(and_how_many_O_each_metal_has)": "In at 2.18 Å (6 O), In at 2.19 Å (5 O), In at 2.32 Å (6 O); H at 0.983 Å", "from_the_defect_Å": 0.98, "in_the_perfect_film": "In at 2.09 Å (5 O), In at 2.11 Å (6 O), In at 2.15 Å (6 O)", "moved_from_there_Å": 0.32, "initial-state_shift_in_r²SCAN_eV": 0.82, "of_which_the_change_from_the_perfect_film_eV": 1.56, "shift_with_the_hole_eV": {"r²SCAN": 1.61, "LAK": 1.73, "HSE06": 1.63}}, {"line": "In 3d of atom 27", "is": "the most changed metal within 4 Å", "neighbours": "O at 2.14, 2.15, 2.19, 2.20, 2.25 and 2.32 Å; nearest metal In at 3.27 Å", "from_the_defect_Å": 2.37, "in_the_perfect_film": "O at 2.15, 2.15, 2.18, 2.22, 2.27 and 2.28 Å; nearest metal In at 3.26 Å", "moved_from_there_Å": 0.19, "initial-state_shift_in_r²SCAN_eV": 0.08, "of_which_the_change_from_the_perfect_film_eV": 0.41, "shift_with_the_hole_eV": {"r²SCAN": 0.09, "LAK": 0.1, "HSE06": 0.11}}], "other_atoms_within_4_Å": {"columns": "the atom (and its neighbours), its distance from the defect in Å, its initial-state shift in r²SCAN, and the change in that from the perfect film, in eV", "rows": ["O 155 (In2Zn) 1.77 -0.17 0.30", "Zn 65 (4 O) 2.30 -0.04 0.24", "O 150 (In3) 2.35 0.18 0.17", "In 42 (6 O) 2.44 -0.05 0.33", "O 105 (In3Zn) 2.63 0.64 0.04", "In 23 (5 O) 2.63 0.23 0.26", "O 80 (In4) 2.90 -0.04 0.19", "O 130 (In4) 3.22 0.63 0.10", "O 82 (In3Zn) 3.64 0.38 0.04", "O 140 (In3, was In4) 3.64 -0.19 -0.03", "In 1 (5 O) 3.66 -0.09 0.06", "O 98 (In2Zn) 3.77 -0.41 0.08", "In 51 (4 O) 3.77 0.25 0.07", "In 58 (5 O) 3.78 0.18 0.15", "O 93 (In3) 3.81 0.05 0.14", "O 88 (In4) 3.81 0.08 0.17", "O 156 (In4) 3.87 0.53 0.11", "O 167 (In4) 3.94 0.16 0.02"]}, "initial-state_shifts_in_r²SCAN_of_the_cell's_101_O_other_than_a_hydroxyl's": {"mean_change_from_the_perfect_film_of_the_12_within_4_Å_eV": 0.11, "greatest_eV": {"here": 0.94, "at_the_same_sites_in_the_perfect_film": 0.88}, "number_over_+0.8_eV": {"here": 1, "at_the_same_sites_in_the_perfect_film": 1}}, "rough_addition_to_the_shifts_beside_the_defect_if_it_were_alone,_with_no_background_or_free_carriers,_as_a_point_charge_in_the_film's_calculated_static_permittivity_eV": 0.16, "mean_seconds_for_one_hole_on_16_vCPUs,_with_the_last_two_starting_from_r²SCAN's_orbitals": {"the start in PBEsol": 244, "r²SCAN": 350, "LAK": 442, "HSE06": 2186}, "run_times": ["r²SCAN ground state, with core levels and field gradients, in VASP, 2 runs (174 to 175 atoms): 573 to 638 s each on 16 vCPUs (AMD EPYC, Intel Xeon).", "single points with a core hole in r²SCAN, then LAK, then HSE06, in VASP, 2 runs (175 atoms): 2,696 to 3,748 s each on 16 vCPUs (Intel Xeon).", "LAK ground state, with core levels and field gradients, in VASP (175 atoms): 733 s on 16 vCPUs (Intel Xeon).", "HSE06 ground state, with core levels and field gradients, in VASP (175 atoms): 3,410 s on 16 vCPUs (AMD EPYC)."]}